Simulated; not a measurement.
{"formula": "VRhPt2", "space_group": "Amm2", "property": "magnetic ground state among collinear orders", "method": {"name": "r²SCAN", "program": "dft", "known_error": "On metals of V to Ni other than oxides and halides in our tests, it told rightly whether a magnet has a net moment or is an antiferromagnet in 82 of 96, made strong magnets' net moments 14% too large on average, and gave moments to 13 of 22 that have no magnetic order. Its competing phases and elements may have used any of our builds. Put on one zero, their energies agreed within 0.13 meV per atom in nine of ten, but about one magnetic run in fifty ended in another state."}, "notes": ["The moments are spins alone, and a site's is that within a sphere whose radius is about 0.4 of its atom's shortest bond.", "A label such as V1 counts that element's sites, in the structure's order.", "The values with spin–orbit coupling rest on a further run, with no atom moved and the spins started along c. All the others leave it out.", "The polarisation is averaged over about 0.1 eV.", "Moments that are too large can reverse the polarisation's sign, as they do in iron.", "In our tests r²SCAN made most magnetic metals' net moments too large, a few by over half. A weak moment can be several times too large, and even a large one may not be real."], "caution": "Some of these results are doubtful; see the notes after them.", "structure": {"cell": {"a": 4.389, "b": 5.497, "c": 9.47}, "sites": [["V", "2a", 0, 0, 0], ["V", "2b", 0.5, 0, 0.3302], ["Rh", "4d", 0, 0.2478, 0.251], ["Pt", "2a", 0, 0, 0.4962], ["Pt", "2b", 0.5, 0, 0.8325], ["Pt", "4e", 0.5, 0.2459, 0.0825]], "relaxed_in": "r²SCAN", "starting_structure": "a calculated one from the Open Quantum Materials Database"}, "values": {"magnetic_order": "ferrimagnetic", "kind_of_order_is_decided_in_this_method": true, "net_moment_μB_per_formula_unit": 0.2, "magnetisation_T": 0.041, "site_moments_μB": {"V1": 0.93, "V2": 0.85, "Rh": -0.46, "Pt1": -0.16, "Pt2": -0.17, "Pt3": -0.15}, "spin_polarisation_at_fermi_level_percent": 48, "with_spin_orbit": {"sizes_of_spin_moments_μB": {"V": {"from": 0.78, "to": 0.93}, "Rh": 0.39, "Pt": 0.13}, "net_spin_moment_μB_per_formula_unit": 0.29}, "without_it_on_the_same_k_points": {"sizes_of_spin_moments_μB": {"V": {"from": 0.81, "to": 0.97}, "Rh": 0.45, "Pt": 0.15}, "net_spin_moment_μB_per_formula_unit": 0.23}, "list_of_orders": [{"order": "the ground state's order (spins opposed in all of the Rh–V2 pairs at 2.69 Å, none of the V1–V2 pairs at 3.82 Å, none at 3.87 Å and none of the V1–V1 pairs at 4.39 Å)", "energy_meV_per_magnetic_atom": 0}, {"order": "spins opposed in all of the V1–V2 pairs at 3.82 Å, all at 3.87 Å and none of the V1–V1 pairs at 4.39 Å (0.1 μB on Rh)", "energy_meV_per_magnetic_atom": 10.4}, {"order": "spins opposed in half of the V1–V2 pairs at 3.82 Å, half at 3.87 Å and all of the V1–V1 pairs at 4.39 Å (0.1 μB on Rh)", "energy_meV_per_magnetic_atom": 11.3}]}, "ground_state": {"method": "r²SCAN", "program": "dft", "energy_above_hull_meV_per_atom": 18}, "notes_on_the_results": {"notes": ["By their coarse meshes of k-points, the list's energies can be several meV off.", "The sites' moments are largely cancelled by an opposed spin that is spread over the other atoms and between them.", "This is the lowest state found from 15 collinear starts. The list's distances and energies, per V, are from rougher runs with fewer k-points, on the structure relaxed from parallel spins. Some spins of a parallel start turned over by themselves, so there is no relaxed parallel state to compare with. The list leaves out further states, from +31 up."]}}